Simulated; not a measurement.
{"material": "amorphous SiO₂/largely crystalline HfO₂ with an oxide layer of 50% Be and 50% Mg, at 10.9×10¹⁴ cations/cm²", "family": "thinner and thicker dipole layers between amorphous silica and largely crystalline hafnia", "design": {"dopant": "Be", "codopant": "Mg", "share": 50, "cations": 12}, "added_cations_1e14_per_cm2": {"Be": 5.44, "Mg": 5.44}, "method": "Learned potentials made this structure. NEP89 quenched the two films, and PET-MAD relaxed them, and then, with every mass set to 25 u, melted the middle of the stack at 5000 K, held it at 3200 K for 4.5 ps, cooled it to 1400 K in 9 ps and then to 100 K, and relaxed it. r²SCAN at 500 eV (PAW, Γ point, dipole correction) then relaxed it for up to 12 steps, towards 0.12 eV/Å. Atoms tagged 0 stayed where the potentials put them, and those tagged 2 moved as one body. The undoped stacks' and crystalline oxides' values were calculated beforehand in the DFT code, with the same PAW files. A threshold shift is the vacuum step of a blank, which is the same stack with a layer of HfO₂, less this stack's. The blank's layer has as many cations as this one. What HSE06 adds to the blank is taken from a blank with eight. No cell was tested for whether bonds still join the silica to the hafnia.", "check_against_measurements": "At this dose the method failed its check. With La, Al and Y, mean shifts from the blank were 0.37 V off, where predicting no shift gives 0.29, though the three came out in the measured order. From the stack with no layer, which wasn't the check's zero, they were 0.20 V off. The measured values were interpolated or scaled from other doses, and the other elements and quantities are unchecked at this one. No measured shift was compared for Be. Measured with Mg alone, in other stacks: −0.2 V (Ritzenthaler et al., ICICDT 2015) and −0.5 V (Sato et al., VLSI Symposium 2008), both at unknown doses.", "limits": "There is no silicon channel, gate metal or fixed charge, and the layer was put at the interface by hand. The potentials have no explicit long-range electrostatics. PET-MAD's energies favour large dipoles more than r²SCAN's do, so it probably exaggerates differences between layers. The slab's free faces can set its gap. The melt's height is fixed by an assumed volume for each oxide, which the added thickness mostly repeats.", "note": "This is one small glass. Its step scatters from glass to glass by 0.6 to 1.2 V, depending on the layer, so only the mean of many is a prediction. A state's shares are as the DFT code divides it among the atoms, and another division would give other shares.", "zero_of_the_shifts": "The blank only adds HfO₂ to HfO₂, which should shift nothing, yet its vacuum step lies 0.41 ± 0.05 V from that of the stack with no layer, for an unknown cause. So the zero of these shifts is unsure by about that much, and those from the blank were mostly more negative than the measured ones. This layer's mean shift is negative from the blank and positive from the stack with no layer, so the calculation doesn't show which way it moves a threshold.", "threshold_shift_of_all_cells_V": {"mean": -0.399, "standard_error": 0.084, "cells": 128, "mean_from_the_stack_with_no_layer": 0.011}, "r2SCAN": {"vacuum_step_hafnia_less_silica_eV": -2.155, "slab_gap_eV": 3.046, "highest_filled_state_shares": {"Si": 0.04, "O": 0.95, "Hf": 0.0, "Mg": 0.01, "Be": 0.0}, "lowest_empty_state_shares": {"Si": 0.0, "O": 0.44, "Hf": 0.56, "Mg": 0.0, "Be": 0.0}, "threshold_shift_V": 0.84, "largest_force_left_eV_per_angstrom": 0.068, "dopants": {"Be": {"effective_coordination_number": 3.27, "oxygen_bond_angstrom": 1.583, "share_of_its_oxygens_on_Si": 0.5, "share_of_its_oxygens_on_Hf": 0.5}, "Mg": {"effective_coordination_number": 4.2, "oxygen_bond_angstrom": 2.02, "share_of_its_oxygens_on_Si": 0.56, "share_of_its_oxygens_on_Hf": 0.52}}, "Si_O_Si_bridges": 39, "oxygens_on_one_Si": 18, "O_O_bonds": 0}, "structure_from_the_learned_potentials": {"cell_angstrom": [10.5, 10.5, 28.0], "elements": "Si Si Si Si O Si O O O O O O O O Si O Si O O O O Si Si O Si O Si Si O Si O Si O O Si O O Si Si O Si O O O Si O Si O O O O O O O O Si O O O Si O O O O O O Si O O O Si O O O O Hf Hf Hf O O Hf O Hf O Hf O O Hf O O Hf Hf O O Hf Hf O O Hf Hf O O O O Hf O O Hf O Hf O O Hf O O O O O O O Hf O O O O Hf Hf O O O O O Hf Hf O O O O O O O O Hf Hf O O Mg Be Mg Be Be O Be O Mg O O O Be O Mg Mg Be O O O Mg O", "tags": "101101010100101010011001100100000010100100011100110111110010110101011110122222222111122111122121111111221112212121212212111211212211122212122222111111111111111111111111", "positions_angstrom": [[5.702, 1.177, 10.66], [0.029, 0.477, 6.046], [3.677, 6.283, 12.688], [1.349, 1.05, 9.679], [0.359, 4.674, 5.407], [9.89, 3.41, 10.584], [9.82, 3.483, 7.429], [9.428, 0.168, 12.191], [0.684, 6.24, 7.616], [7.177, 0.78, 11.2], [0.181, 1.954, 5.394], [3.672, 9.9, 7.698], [0.509, 7.213, 9.919], [10.15, 7.222, 5.418], [4.709, 3.721, 9.368], [7.643, 7.976, 5.496], [10.412, 5.964, 9.03], [6.54, 6.491, 7.294], [8.519, 3.264, 5.126], [5.02, 10.41, 9.872], [1.328, 8.84, 11.79], [5.299, 6.483, 8.306], [2.772, 0.63, 7.097], [2.648, 6.48, 13.984], [8.196, 10.017, 11.276], [7.267, 3.893, 7.348], [9.726, 9.904, 8.567], [4.741, 7.346, 16.941], [4.418, 3.445, 7.797], [9.18, 8.419, 5.922], [9.658, 9.838, 5.247], [4.358, 3.107, 6.227], [4.987, 6.878, 5.215], [2.139, 1.494, 8.325], [9.4, 7.994, 14.761], [1.559, 10.446, 6.254], [10.398, 1.73, 15.076], [0.732, 6.16, 5.986], [6.57, 6.749, 5.706], [5.244, 7.984, 8.926], [3.713, 6.039, 5.878], [9.44, 8.628, 7.541], [3.912, 6.239, 7.482], [5.795, 2.531, 9.77], [4.231, 9.239, 9.084], [2.68, 6.564, 11.414], [8.556, 4.02, 8.303], [9.779, 0.637, 7.491], [3.574, 9.89, 12.809], [0.692, 4.995, 14.577], [2.232, 6.563, 5.485], [0.31, 2.131, 10.268], [5.405, 5.256, 9.384], [7.675, 8.684, 11.928], [8.531, 3.242, 9.705], [1.849, 7.758, 10.668], [7.074, 5.351, 5.055], [8.817, 5.601, 8.626], [9.404, 3.472, 12.156], [9.993, 3.36, 5.818], [0.216, 4.714, 10.063], [2.276, 0.754, 10.99], [3.708, 4.437, 5.53], [0.643, 10.115, 9.334], [3.584, 1.677, 6.138], [4.024, 5.882, 16.802], [7.146, 3.866, 5.724], [3.47, 3.598, 10.338], [2.918, 8.604, 9.805], [8.621, 9.834, 9.705], [2.146, 10.189, 12.207], [5.812, 2.971, 5.493], [0.484, 5.313, 19.306], [0.697, 6.69, 22.892], [7.7, 6.689, 22.885], [4.2, 0.07, 21.414], [5.949, 2.735, 22.515], [7.7, 0.072, 21.416], [5.949, 4.206, 21.122], [9.452, 6.734, 20.929], [9.449, 2.734, 22.521], [6.13, 1.401, 16.616], [1.968, 1.359, 15.177], [2.378, 0.078, 16.689], [10.45, 3.75, 15.863], [5.951, 6.733, 20.929], [9.45, 4.206, 21.131], [5.949, 1.186, 18.686], [6.153, 6.928, 17.728], [4.338, 4.795, 12.762], [9.375, 0.864, 18.558], [7.7, 5.32, 21.412], [7.696, 3.882, 22.942], [7.791, 7.609, 14.712], [0.7, 5.322, 21.417], [6.765, 8.416, 19.097], [5.41, 10.482, 14.334], [7.59, 5.068, 19.294], [6.947, 2.87, 15.395], [2.44, 9.831, 18.48], [4.184, 0.141, 19.252], [6.104, 9.609, 17.674], [2.446, 1.486, 20.932], [2.448, 9.458, 21.131], [9.258, 3.952, 18.911], [0.691, 0.126, 19.192], [1.418, 5.896, 17.071], [0.698, 0.072, 21.418], [5.951, 1.483, 20.932], [6.66, 10.158, 15.745], [2.446, 6.737, 20.934], [7.9, 2.376, 18.76], [4.2, 5.321, 21.413], [9.29, 5.066, 17.192], [4.201, 6.687, 22.888], [3.725, 8.053, 18.057], [9.448, 9.457, 21.126], [4.2, 3.88, 22.94], [4.172, 5.428, 19.339], [5.95, 9.455, 21.125], [5.794, 4.712, 18.37], [7.635, 10.394, 19.377], [8.498, 7.833, 18.637], [0.699, 1.44, 22.892], [5.126, 8.211, 15.675], [10.202, 6.918, 18.069], [2.449, 2.734, 22.518], [5.111, 2.93, 18.523], [7.698, 9.131, 22.942], [0.696, 9.132, 22.943], [7.93, 1.075, 14.744], [1.936, 3.188, 15.964], [2.545, 6.36, 18.607], [2.448, 7.985, 22.519], [4.2, 9.129, 22.942], [0.7, 3.883, 22.945], [10.247, 2.599, 17.792], [7.7, 1.44, 22.891], [3.303, 1.832, 13.855], [4.199, 1.438, 22.887], [2.45, 4.207, 21.129], [9.449, 1.486, 20.935], [5.95, 7.983, 22.515], [9.448, 7.984, 22.515], [7.228, 5.231, 12.853], [4.876, 1.509, 11.984], [4.524, 8.742, 13.948], [10.325, 9.958, 13.219], [9.155, 1.835, 13.287], [9.311, 0.501, 15.443], [4.429, 0.762, 13.285], [1.27, 8.04, 18.666], [8.457, 4.358, 13.124], [6.631, 4.546, 16.52], [7.73, 6.232, 16.285], [1.197, 0.192, 13.45], [9.719, 7.522, 16.274], [10.383, 7.327, 13.694], [1.023, 6.344, 13.939], [8.828, 0.069, 16.872], [2.558, 5.141, 15.592], [3.647, 2.994, 12.149], [5.87, 4.498, 13.085], [9.646, 9.609, 14.598], [8.689, 3.72, 14.615], [5.941, 3.201, 13.881], [6.97, 7.179, 12.8], [4.959, 7.264, 12.825]]}, "structure_after_r2SCAN": {"cell_angstrom": [10.5, 10.5, 28.0], "elements": "Si Si Si Si O Si O O O O O O O O Si O Si O O O O Si Si O Si O Si Si O Si O Si O O Si O O Si Si O Si O O O Si O Si O O O O O O O O Si O O O Si O O O O O O Si O O O Si O O O O Hf Hf Hf O O Hf O Hf O Hf O O Hf O O Hf Hf O O Hf Hf O O Hf Hf O O O O Hf O O Hf O Hf O O Hf O O O O O O O Hf O O O O Hf Hf O O O O O Hf Hf O O O O O O O O Hf Hf O O Mg Be Mg Be Be O Be O Mg O O O Be O Mg Mg Be O O O Mg O", "tags": "101101010100101010011001100100000010100100011100110111110010110101011110122222222111122111122121111111221112212121212212111211212211122212122222111111111111111111111111", "positions_angstrom": [[5.701, 1.186, 10.638], [0.029, 0.477, 6.046], [3.626, 6.292, 12.632], [1.343, 1.062, 9.672], [0.359, 4.674, 5.407], [9.894, 3.426, 10.566], [9.82, 3.483, 7.429], [9.431, 0.17, 12.127], [0.684, 6.24, 7.616], [7.18, 0.806, 11.189], [0.181, 1.954, 5.394], [3.672, 9.9, 7.698], [0.472, 7.239, 9.902], [10.15, 7.222, 5.418], [4.711, 3.727, 9.358], [7.643, 7.976, 5.496], [10.404, 5.975, 9.015], [6.54, 6.491, 7.294], [8.519, 3.264, 5.126], [5.031, 10.404, 9.869], [1.32, 8.837, 11.767], [5.299, 6.483, 8.306], [2.772, 0.63, 7.097], [2.579, 6.511, 13.907], [8.182, 10.029, 11.24], [7.267, 3.893, 7.348], [9.726, 9.904, 8.567], [4.731, 7.352, 16.87], [4.418, 3.445, 7.797], [9.18, 8.419, 5.922], [9.658, 9.838, 5.247], [4.358, 3.107, 6.227], [4.987, 6.878, 5.215], [2.139, 1.494, 8.325], [9.347, 8.007, 14.663], [1.559, 10.446, 6.254], [10.366, 1.732, 14.991], [0.732, 6.16, 5.986], [6.57, 6.749, 5.706], [5.24, 7.982, 8.933], [3.713, 6.039, 5.878], [9.44, 8.628, 7.541], [3.912, 6.239, 7.482], [5.8, 2.538, 9.752], [4.234, 9.241, 9.077], [2.651, 6.554, 11.346], [8.556, 4.02, 8.303], [9.779, 0.637, 7.491], [3.569, 9.892, 12.761], [0.635, 5.007, 14.488], [2.232, 6.563, 5.485], [0.316, 2.147, 10.27], [5.41, 5.258, 9.382], [7.645, 8.709, 11.907], [8.532, 3.24, 9.701], [1.829, 7.768, 10.628], [7.074, 5.351, 5.055], [8.817, 5.601, 8.626], [9.391, 3.5, 12.126], [9.993, 3.36, 5.818], [0.22, 4.728, 10.048], [2.278, 0.762, 10.971], [3.708, 4.437, 5.53], [0.628, 10.125, 9.35], [3.584, 1.677, 6.138], [4.016, 5.89, 16.708], [7.146, 3.866, 5.724], [3.476, 3.599, 10.334], [2.908, 8.62, 9.789], [8.592, 9.835, 9.675], [2.14, 10.186, 12.17], [5.812, 2.971, 5.493], [0.49, 5.35, 19.214], [0.703, 6.731, 22.796], [7.707, 6.73, 22.789], [4.206, 0.112, 21.319], [5.956, 2.776, 22.419], [7.706, 0.114, 21.32], [5.956, 4.247, 21.026], [9.458, 6.775, 20.834], [9.455, 2.776, 22.426], [6.116, 1.389, 16.532], [1.938, 1.358, 15.115], [2.357, 0.082, 16.624], [10.416, 3.741, 15.761], [5.957, 6.774, 20.834], [9.457, 4.247, 21.035], [5.948, 1.212, 18.58], [6.142, 6.936, 17.654], [4.284, 4.806, 12.754], [9.376, 0.887, 18.459], [7.706, 5.362, 21.316], [7.702, 3.924, 22.846], [7.731, 7.657, 14.655], [0.706, 5.364, 21.322], [6.761, 8.437, 19.008], [5.409, 10.481, 14.269], [7.596, 5.084, 19.206], [6.905, 2.874, 15.33], [2.439, 9.845, 18.41], [4.191, 0.158, 19.163], [6.108, 9.609, 17.587], [2.453, 1.527, 20.837], [2.455, 9.5, 21.035], [9.263, 3.979, 18.816], [0.693, 0.158, 19.11], [1.417, 5.949, 16.972], [0.704, 0.114, 21.322], [5.958, 1.524, 20.836], [6.66, 10.136, 15.658], [2.452, 6.778, 20.838], [7.893, 2.403, 18.656], [4.206, 5.362, 21.318], [9.293, 5.074, 17.102], [4.208, 6.729, 22.792], [3.726, 8.066, 17.985], [9.455, 9.498, 21.03], [4.207, 3.921, 22.845], [4.172, 5.455, 19.248], [5.957, 9.496, 21.03], [5.795, 4.719, 18.294], [7.647, 10.422, 19.285], [8.486, 7.85, 18.542], [0.705, 1.481, 22.797], [5.117, 8.216, 15.607], [10.203, 6.947, 17.959], [2.456, 2.776, 22.422], [5.088, 2.946, 18.414], [7.704, 9.172, 22.847], [0.703, 9.174, 22.847], [7.905, 1.079, 14.667], [1.898, 3.203, 15.872], [2.533, 6.376, 18.517], [2.455, 8.026, 22.423], [4.206, 9.171, 22.846], [0.706, 3.924, 22.849], [10.239, 2.616, 17.706], [7.706, 1.481, 22.796], [3.294, 1.822, 13.828], [4.205, 1.479, 22.791], [2.456, 4.248, 21.033], [9.455, 1.527, 20.84], [5.956, 8.024, 22.419], [9.455, 8.025, 22.42], [7.183, 5.236, 12.806], [4.871, 1.512, 11.957], [4.507, 8.744, 13.89], [10.321, 9.965, 13.156], [9.078, 1.833, 13.19], [9.282, 0.513, 15.349], [4.418, 0.76, 13.244], [1.259, 8.066, 18.574], [8.425, 4.374, 13.072], [6.629, 4.551, 16.452], [7.714, 6.246, 16.205], [1.191, 0.184, 13.411], [9.687, 7.522, 16.167], [10.301, 7.317, 13.584], [0.958, 6.353, 13.847], [8.826, 0.083, 16.787], [2.518, 5.162, 15.5], [3.639, 2.99, 12.136], [5.821, 4.519, 13.05], [9.624, 9.614, 14.519], [8.637, 3.724, 14.546], [5.883, 3.212, 13.834], [6.923, 7.181, 12.717], [4.914, 7.267, 12.759]]}, "run_times": ["melt and quench of 2 cells with the learned potential PET-MAD, 64 runs (168 atoms): 2,767 to 6,503 s each on 4 vCPUs (AMD EPYC, Intel Xeon).", "r²SCAN relaxation, 128 runs (168 atoms): 121 to 727 s each on 16 vCPUs (AMD EPYC, Intel Xeon).", "HSE06 single point, 4 runs (168 atoms): 395 to 955 s each on 16 vCPUs (AMD EPYC, Intel Xeon)."]}